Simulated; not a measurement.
{"formula": "Sr10Bi3Sb3", "space_group": "P-62m", "property": "Bader charges", "method": {"name": "r²SCAN+rVV10, with Bader's analysis of the density", "program": "our DFT code", "known_error": "In our tests on over 100 crystals, our DFT code's and VASP's mean charges of an element differed by 0.01 e in the median, and by about 0.3 e at most, in perchlorates, where our DFT code's match a calculation with all the electrons."}, "notes": ["Sites are numbered by element in the order of the structure's list, and are given only where an element's atoms differ by 0.05 e or more.", "A Bader charge is not an oxidation state: in a salt it's usually smaller, and in an alloy it also counts how the atoms share the space.", "Our own script averages the atoms' charges, and gives any maximum of the density on a bond between two like atoms of a non-metal or metalloid to those atoms.", "Electrons between the atoms, as in an electride, count as an atom's unless the density has a maximum there.", "The values leave out spin–orbit coupling."], "caution": "The crystal's structure or ground state is in some doubt; see the notes after the results.", "structure": {"cell": {"a": 9.597, "c": 7.429}, "sites": [["Sr", "3f", 0.2523, 0, 0], ["Sr", "3g", 0.7472, 0, 0.5], ["Sr", "4h", "1/3", "2/3", 0.2526], ["Bi", "3f", 0.6096, 0, 0], ["Sb", "3g", 0.3898, 0, 0.5]], "relaxed_in": "r²SCAN+rVV10", "starting_structure": "a calculated one from the Alexandria database"}, "values": {"mean_charges_e": {"Sr": 1.3, "Bi": -2.04, "Sb": -2.09}, "charges_of_unlike_sites_e": {"Sr1": 1.27, "Sr2": 1.28, "Sr3": 1.34}, "mean_basin_volumes_Å3": {"Sr": 23.5, "Bi": 57.3, "Sb": 56.2}, "electrons_outside_the_atoms_per_formula_unit": 0.62}, "ground_state": {"method": "r²SCAN+rVV10", "program": "our DFT code", "energy_above_hull_meV_per_atom": 2, "magnetic_order": "ferromagnetic", "kind_of_order_is_decided_in_this_method": false}, "notes_on_the_results": {"notes": ["The density has maxima away from the nuclei, whose 0.62 electrons per formula unit belong to no atom.", "The basins leave out 3% of the cell, where the density is under 0.001 electrons per bohr³ or belongs to no atom.", "The remaining notes are on the crystal's structure and ground state.", "The magnetic order is undecided, since a rougher run with opposed spins, which are slight within the atomic spheres, ended near or below parallel spins and wasn't followed up. DFT often gives a metal weak moments that the real one lacks, so this one's may not be real."]}, "run_times": {"this_property": ["Our DFT code, r²SCAN+rVV10 single point with Bader charges (16 atoms, 189 k-points, spin-polarised): 96 s on 16 vCPUs (AMD EPYC)."]}}